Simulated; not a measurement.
{"formula": "Ba2La2Ge4O13", "space_group": "C2/c", "property": "electric field gradients and quadrupole couplings", "method": {"name": "r²SCAN", "program": "dft", "known_error": "In our tests on 74 crystals, 83 quadrupole couplings of various elements lay typically 10% from the measured ones, and within 25% four times in five, though small ones can be far off."}, "notes": ["The gradients are for atoms at rest. Vzz is the tensor's principal value of largest size. A coupling is the size of eQVzz/h, for the isotope's tabulated quadrupole moment Q (Stone, IAEA, INDC(NDS)-0833, 2021). A site's number counts its element's sites in the structure's order.", "The remaining notes are on the crystal's structure and ground state.", "The gap in r²SCAN is typically 20 to 30% too narrow, by our tests."], "caution": "Some of these results are doubtful; see the notes after them.", "structure": {"cell": {"a": 13.435, "b": 5.482, "c": 18.108, "beta": 105.72}, "sites": [["Ba", "8f", 0.1564, 0.007, 0.3327], ["La", "8f", 0.1189, 0.0124, 0.0882], ["Ge", "8f", 0.0664, 0.4542, 0.6867], ["Ge", "8f", 0.1188, 0.4657, 0.4584], ["O", "4e", 0, 0.6786, 0.25], ["O", "8f", 0.0142, 0.343, 0.9036], ["O", "8f", 0.0706, 0.1681, 0.4621], ["O", "8f", 0.0753, 0.2341, 0.1938], ["O", "8f", 0.166, 0.4097, 0.049], ["O", "8f", 0.1753, 0.2736, 0.7], ["O", "8f", 0.2009, 0.4573, 0.3984]], "relaxed_in": "r²SCAN", "starting_structure": "a guess, made by putting other elements into another crystal's structure, and relaxing or resizing it with learned potentials"}, "values": {"sites": {"Ba": {"Vzz_1e21_V_per_m2": 9.04, "asymmetry": 0.96, "isotope": "137Ba", "quadrupole_coupling_size_MHz": 51.6, "highest_NQR_line_MHz": 29.5}, "La": {"Vzz_1e21_V_per_m2": -6.13, "asymmetry": 0.92, "Vzz_axis": "at 44° to its shortest bond (to O)", "isotope": "139La", "quadrupole_coupling_size_MHz": 30.5, "highest_NQR_line_MHz": 5.95}, "Ge1": {"Vzz_1e21_V_per_m2": -10.9, "asymmetry": 0.62, "isotope": "73Ge", "quadrupole_coupling_size_MHz": 51.5, "highest_NQR_line_MHz": 8.31}, "Ge2": {"Vzz_1e21_V_per_m2": 8.57, "asymmetry": 0.65, "isotope": "73Ge", "quadrupole_coupling_size_MHz": 40.6, "highest_NQR_line_MHz": 6.53}, "O1": {"Vzz_1e21_V_per_m2": 9.54, "asymmetry": 0.63, "isotope": "17O", "quadrupole_coupling_size_MHz": 5.91, "highest_NQR_line_MHz": 1.66}, "O2": {"Vzz_1e21_V_per_m2": 9.03, "asymmetry": 0.97, "isotope": "17O", "quadrupole_coupling_size_MHz": 5.59, "highest_NQR_line_MHz": 1.49}, "O3": {"Vzz_1e21_V_per_m2": 8.73, "asymmetry": 0.13, "isotope": "17O", "quadrupole_coupling_size_MHz": 5.4, "highest_NQR_line_MHz": 1.62}, "O4": {"Vzz_1e21_V_per_m2": 9.92, "asymmetry": 0.06, "isotope": "17O", "quadrupole_coupling_size_MHz": 6.14, "highest_NQR_line_MHz": 1.84}, "O5": {"Vzz_1e21_V_per_m2": 9.87, "asymmetry": 0.18, "isotope": "17O", "quadrupole_coupling_size_MHz": 6.11, "highest_NQR_line_MHz": 1.82}, "O6": {"Vzz_1e21_V_per_m2": 9.14, "asymmetry": 0.06, "isotope": "17O", "quadrupole_coupling_size_MHz": 5.66, "highest_NQR_line_MHz": 1.7}, "O7": {"Vzz_1e21_V_per_m2": 8.59, "asymmetry": 0.12, "isotope": "17O", "quadrupole_coupling_size_MHz": 5.32, "highest_NQR_line_MHz": 1.59}}}, "ground_state": {"method": "r²SCAN", "program": "dft", "energy_above_hull_meV_per_atom": 0, "magnetic_order": "none"}, "notes_on_the_results": {"notes": ["Where the asymmetry is near 1, Vzz's sign and axis say little."]}, "run_times": {"this_property": ["r²SCAN single point with electric field gradients (42 atoms, 80 k-points): 25 s on 16 vCPUs (AMD EPYC)."]}}